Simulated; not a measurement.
{"formula": "KBeScTe3", "space_group": "Cmcm", "property": "band gap", "method": {"name": "HSE06, without phonons or spin–orbit coupling, but for the values that name the coupling", "program": "dft", "known_error": "In our tests on 150 semiconductors to which it gave 1 to 4 eV, HSE06 missed the measured gap by 0.3 eV on average, and was up to about 1 eV too narrow in ionic ones."}, "notes": ["The change that spin–orbit coupling makes to the gap is from HSE06 made self-consistent with it.", "In our tests on 16 gaps under 4 eV, HSE06 with the coupling was 0.2 eV narrower than measured on average, and it can be 1 eV narrower in an ionic crystal.", "Coordinates of k are in the reciprocal axes of the conventional cell."], "values": {"band_gap_eV": 1.59, "gap_type": "indirect", "valence_top_at": "Γ", "conduction_bottom_at": "zone-boundary point k = (0, 1, 0)", "least_direct_gap_eV": 1.71, "least_direct_gap_at": "Γ", "band_gap_with_spin_orbit_eV": 1.35, "least_direct_gap_with_spin_orbit_eV": 1.47}, "structure": {"cell": {"a": 4.128, "b": 15.39, "c": 11.056}, "sites": [["K", "4c", 0, 0.2538, 0.25], ["Be", "4c", 0, 0.5367, 0.25], ["Sc", "4a", 0, 0, 0], ["Te", "4c", 0, 0.9381, 0.25], ["Te", "8f", 0, 0.3749, 0.565]], "relaxed_in": "r²SCAN+rVV10", "starting_structure": "a calculated one from the Open Quantum Materials Database"}, "ground_state": {"method": "r²SCAN+rVV10", "program": "dft", "energy_above_hull_meV_per_atom": 23, "band_gap_eV": 1.12, "band_gap_with_spin_orbit_eV": 0.92, "magnetic_order": "none"}, "run_times": {"this_property": ["HSE06 single point with band energies (12 atoms, 81 k-points, bands at 5 k-points): 36 s on 16 vCPUs (Intel Xeon).", "HSE06 single point (12 atoms, 12 k-points): 12 s on 16 vCPUs (Intel Xeon).", "HSE06+SOC single point (12 atoms, 12 k-points): 52 s on 16 vCPUs (Intel Xeon).", "Together these used 27 vCPU-minutes."]}}